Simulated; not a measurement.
{"series": "Capture at the (+3/+2) level of v_Al in α-Al₂O₃, alone and with a neighbouring defect", "what_changes": "the neighbour", "about": "These values are gathered from the members' own records, and the series may have further members that aren't given here. A pair of members is compared in the methods that have both. The methods disagree on it if two put it in opposite orders, each by more than any stated margin, and it's otherwise too close to tell if one is within that margin. Signs are counted likewise. A percentage is null where the mean size is within the margin. Agreement between methods doesn't show that they're right.", "quantities": [{"quantity": "the level above the valence band, in eV", "methods_and_checks": ["DFT, in supercells of 120 to 224 sites, with the screened hybrid HSE06, r²SCAN with 1/ε∞ of exact exchange (DD-r²SCAN), the middle-range hybrid HISS and plain r²SCAN. Each has its own band edges and its own curves, along the line between the two charges' minima. A small v is a vacancy. HSE06's levels passed their lab check, missing 55 measured ones, mostly in Si, Ge and GaN, by 0.13 eV on average (10% of the gap), while HISS's and r²SCAN's failed it. HSE06's differences within a host missed by 0.14 eV, nearly their own mean size, its only three in oxides were about 0.4 eV too shallow, and no gate oxide or silicon nitride was checked."], "members": [{"member": "v_Al–v_O", "note": "Its own record has further notes. It's outside the gap in r²SCAN.", "HSE06": 0.5, "DD-r²SCAN": 1.54, "HISS": 0.99, "r²SCAN": -0.12}, {"member": "C_Al–v_Al", "note": "Its own record has further notes. In C_Al–v_Al(+3), C has left its site. In C_Al–v_Al(+2), C has left its site. It's outside the gap in r²SCAN.", "HSE06": 0.24, "DD-r²SCAN": 1.37, "HISS": 0.81, "r²SCAN": -0.41}, {"member": "N_O–v_Al", "note": "+3 is never the stable charge. Its own record has further notes. The search for starts, in HSE06 or r²SCAN, met a state well under its own lowest N_O–v_Al(+3), at this charge or another, in which the host had rearranged further or another defect had formed. That state wasn't taken as a start. The search for starts, in HSE06 or r²SCAN, met a state well under its own lowest N_O–v_Al(+2), at this charge or another, in which the host had rearranged further or another defect had formed. That state wasn't taken as a start.", "HSE06": 0.81, "DD-r²SCAN": 1.87, "HISS": 1.31}, {"member": "F_O–v_Al", "note": "Its own record has further notes. It's outside the gap in r²SCAN. The search for starts, in HSE06 or r²SCAN, met a state well under its own lowest F_O–v_Al(+3), at this charge or another, in which the host had rearranged further or another defect had formed. That state wasn't taken as a start.", "HSE06": 0.23, "DD-r²SCAN": 1.19, "HISS": 0.76, "r²SCAN": -0.55}, {"member": "Si_Al–v_Al", "note": "Its own record has further notes. It's outside the gap in r²SCAN. The search for starts, in HSE06 or r²SCAN, met a state well under its own lowest Si_Al–v_Al(+3), at this charge or another, in which the host had rearranged further or another defect had formed. That state wasn't taken as a start. The search for starts, in HSE06 or r²SCAN, met a state well under its own lowest Si_Al–v_Al(+2), at this charge or another, in which the host had rearranged further or another defect had formed. That state wasn't taken as a start.", "HSE06": 0.23, "DD-r²SCAN": 1.24, "HISS": 0.76, "r²SCAN": -0.51}, {"member": "Cl_O–v_Al", "note": "Its own record has further notes. It's outside the gap in r²SCAN. The search for starts, in HSE06 or r²SCAN, met a state well under its own lowest Cl_O–v_Al(+3), at this charge or another, in which the host had rearranged further or another defect had formed. That state wasn't taken as a start. The search for starts, in HSE06 or r²SCAN, met a state well under its own lowest Cl_O–v_Al(+2), at this charge or another, in which the host had rearranged further or another defect had formed. That state wasn't taken as a start.", "HSE06": 0.47, "DD-r²SCAN": 1.5, "HISS": 0.94}, {"member": "Ga_Al–v_Al", "note": "Its own record has further notes. It's outside the gap in r²SCAN. The search for starts, in HSE06 or r²SCAN, met a state well under its own lowest Ga_Al–v_Al(+3), at this charge or another, in which the host had rearranged further or another defect had formed. That state wasn't taken as a start. The search for starts, in HSE06 or r²SCAN, met a state well under its own lowest Ga_Al–v_Al(+2), at this charge or another, in which the host had rearranged further or another defect had formed. That state wasn't taken as a start.", "HSE06": 0.12, "DD-r²SCAN": 1.15, "HISS": 0.6, "r²SCAN": -0.63}, {"member": "Y_Al–v_Al", "note": "Its own record has further notes. It's outside the gap in r²SCAN. The search for starts, in HSE06 or r²SCAN, met a state well under its own lowest Y_Al–v_Al(+3), at this charge or another, in which the host had rearranged further or another defect had formed. That state wasn't taken as a start. The search for starts, in HSE06 or r²SCAN, met a state well under its own lowest Y_Al–v_Al(+2), at this charge or another, in which the host had rearranged further or another defect had formed. That state wasn't taken as a start.", "HSE06": 0.1, "DD-r²SCAN": 1.19, "HISS": 0.64, "r²SCAN": -0.54}], "agreement": {"margin": 0.03, "all methods": {"on_each_member's_sign": {"agree": 2, "disagree": 6}, "on_each_pair's_order": {"agree": 21, "disagree": 0, "too_close_to_tell": 7}}, "DD-r²SCAN against HSE06": {"on_each_member's_sign": {"agree": 8, "disagree": 0}, "on_each_pair's_order": {"agree": 22, "disagree": 0, "too_close_to_tell": 6}, "mean_difference": 1.04, "mean_absolute_difference_as_percent_of_the_mean_size": 309.3, "mean_absolute_difference_in_changes_between_members_as_percent_of_their_mean_size": 22.2}, "HISS against HSE06": {"on_each_member's_sign": {"agree": 8, "disagree": 0}, "on_each_pair's_order": {"agree": 23, "disagree": 0, "too_close_to_tell": 5}, "mean_difference": 0.514, "mean_absolute_difference_as_percent_of_the_mean_size": 152.2, "mean_absolute_difference_in_changes_between_members_as_percent_of_their_mean_size": 15.1}, "r²SCAN against HSE06": {"on_each_member's_sign": {"agree": 0, "disagree": 6}, "on_each_pair's_order": {"agree": 9, "disagree": 0, "too_close_to_tell": 6}, "mean_difference": -0.697, "mean_absolute_difference_as_percent_of_the_mean_size": 294.4, "mean_absolute_difference_in_changes_between_members_as_percent_of_their_mean_size": 51.7}}}, {"quantity": "the mean of the two charges' relaxation energies, in eV", "methods_and_checks": ["DFT, in supercells of 120 to 224 sites, with the screened hybrid HSE06, r²SCAN with 1/ε∞ of exact exchange (DD-r²SCAN), the middle-range hybrid HISS and plain r²SCAN. Each has its own band edges and its own curves, along the line between the two charges' minima. A small v is a vacancy. These missed their lab check: 20 in HSE06, mostly in GaN, were too large by 0.17 eV on average (53% of their mean), as an offset and not a factor, though changes within a host were good to 28%."], "members": [{"member": "v_Al–v_O", "note": "Its own record has further notes. r²SCAN's rests on an extended curve.", "HSE06": 1.28, "DD-r²SCAN": 1.62, "HISS": 1.61, "r²SCAN": 0.86}, {"member": "C_Al–v_Al", "note": "Its own record has further notes. In C_Al–v_Al(+3), C has left its site. In C_Al–v_Al(+2), C has left its site.", "HSE06": 1.04, "DD-r²SCAN": 1.53, "HISS": 1.49, "r²SCAN": 0.59}, {"member": "N_O–v_Al", "note": "+3 is never the stable charge. Its own record has further notes.", "HSE06": 1.42, "DD-r²SCAN": 1.68, "HISS": 1.68}, {"member": "F_O–v_Al", "note": "Its own record has further notes. HSE06's and r²SCAN's rest on an extended curve. In HSE06, DD-r²SCAN, HISS and r²SCAN F_O–v_Al(+2) changes its electronic state on the way to the conduction band, probably as its remaining hole hops to the carrier's atom.", "HSE06": 1.44, "DD-r²SCAN": 1.71, "HISS": 1.72, "r²SCAN": 0.78}, {"member": "Si_Al–v_Al", "note": "Its own record has further notes. HSE06's and r²SCAN's rest on an extended curve.", "HSE06": 1.41, "DD-r²SCAN": 1.74, "HISS": 1.75, "r²SCAN": 0.72}, {"member": "Cl_O–v_Al", "note": "Its own record has further notes. In HSE06, DD-r²SCAN and HISS Cl_O–v_Al(+2) changes its electronic state on the way to the conduction band, probably as its remaining hole hops to the carrier's atom.", "HSE06": 1.18, "DD-r²SCAN": 1.56, "HISS": 1.54}, {"member": "Ga_Al–v_Al", "note": "Its own record has further notes. HSE06's and r²SCAN's rest on an extended curve.", "HSE06": 1.06, "DD-r²SCAN": 1.48, "HISS": 1.49, "r²SCAN": 0.65}, {"member": "Y_Al–v_Al", "note": "Its own record has further notes. HSE06's and HISS's rest on an extended curve. In HSE06 Y_Al–v_Al(+2) changes its electronic state on the way to the conduction band, probably as its remaining hole hops to the carrier's atom.", "HSE06": 1.38, "DD-r²SCAN": 1.78, "HISS": 1.8}], "agreement": {"margin": 0.03, "all methods": {"on_each_member's_sign": {"agree": 8, "disagree": 0}, "on_each_pair's_order": {"agree": 18, "disagree": 5, "too_close_to_tell": 5}}, "DD-r²SCAN against HSE06": {"on_each_member's_sign": {"agree": 8, "disagree": 0}, "on_each_pair's_order": {"agree": 20, "disagree": 2, "too_close_to_tell": 6}, "mean_difference": 0.361, "mean_absolute_difference_as_percent_of_the_mean_size": 28.3, "mean_absolute_difference_in_changes_between_members_as_percent_of_their_mean_size": 48.4}, "HISS against HSE06": {"on_each_member's_sign": {"agree": 8, "disagree": 0}, "on_each_pair's_order": {"agree": 21, "disagree": 2, "too_close_to_tell": 5}, "mean_difference": 0.359, "mean_absolute_difference_as_percent_of_the_mean_size": 28.1, "mean_absolute_difference_in_changes_between_members_as_percent_of_their_mean_size": 44.0}, "r²SCAN against HSE06": {"on_each_member's_sign": {"agree": 5, "disagree": 0}, "on_each_pair's_order": {"agree": 6, "disagree": 2, "too_close_to_tell": 2}, "mean_difference": -0.526, "mean_absolute_difference_as_percent_of_the_mean_size": 42.2, "mean_absolute_difference_in_changes_between_members_as_percent_of_their_mean_size": 69.6}}}, {"quantity": "the classical barrier to capturing a hole, in eV, where the level is in the gap and the curves give one under 2.5", "methods_and_checks": ["DFT, in supercells of 120 to 224 sites, with the screened hybrid HSE06, r²SCAN with 1/ε∞ of exact exchange (DD-r²SCAN), the middle-range hybrid HISS and plain r²SCAN. Each has its own band edges and its own curves, along the line between the two charges' minima. A small v is a vacancy. These missed their lab check: half of 16 in HSE06 were 0.12 to 2.3 eV where the measured activation energy is under 0.09, so a high one doesn't show that the real capture is slow."], "members": [{"member": "v_Al–v_O", "note": "Its own record has further notes.", "DD-r²SCAN": 0.0, "HISS": 0.06}, {"member": "C_Al–v_Al", "note": "Its own record has further notes. In C_Al–v_Al(+3), C has left its site. In C_Al–v_Al(+2), C has left its site. HISS's rests on an extended curve.", "DD-r²SCAN": 0.01, "HISS": 0.09}, {"member": "N_O–v_Al", "note": "+3 is never the stable charge. Its own record has further notes. DD-r²SCAN's rests on an extended curve.", "HSE06": 0.07, "DD-r²SCAN": 0.01, "HISS": 0.02}, {"member": "F_O–v_Al", "note": "Its own record has further notes. HSE06's and DD-r²SCAN's rest on an extended curve.", "DD-r²SCAN": 0.06}, {"member": "Si_Al–v_Al", "note": "Its own record has further notes. HSE06's and DD-r²SCAN's rest on an extended curve.", "DD-r²SCAN": 0.05}, {"member": "Cl_O–v_Al", "note": "Its own record has further notes.", "DD-r²SCAN": 0.0, "HISS": 0.06}, {"member": "Ga_Al–v_Al", "note": "Its own record has further notes.", "HSE06": 0.25, "DD-r²SCAN": 0.03, "HISS": 0.15}, {"member": "Y_Al–v_Al", "note": "Its own record has further notes.", "DD-r²SCAN": 0.05}]}]}